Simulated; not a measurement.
{"series": "Core levels of the products of the adsorption of the methylchlorosilanes on bare Cu(111)", "what_changes": "the number of Cl", "about": "These values are gathered from the members' own records, and the series may have further members that aren't given here. A pair of members is compared in the methods that have both. The methods disagree on it if two put it in opposite orders, each by more than any stated margin, and it's otherwise too close to tell if one is within that margin. Signs are counted likewise. A percentage is null where the mean size is within the margin. Agreement between methods doesn't show that they're right.", "quantities": [{"quantity": "Si 2p3/2 binding energy from the Fermi level, in eV", "methods_and_checks": ["Plane-wave PAW DFT in VASP 6.6.1, as the difference of total energies with and without a core hole, corrected on a surface for the hole's periodic images. Each functional takes the same structure, which r²SCAN+rVV10 in our DFT code relaxed, mostly from a learned potential's proposal. Each element's binding energies are tied to one measured line, so the functionals' agreement on their size shows little, and it's their changes between members that test them. The runs have a frozen core, and on our test molecules r²SCAN's 2p shifts of Al, Si, P and S were on average 6 to 7% larger than all-electron PySCF's, by up to 0.6 eV, and some metals' were off by as large a share or more. A small shift whose initial- and final-state parts nearly cancel can be off by a larger one. A member with unlike atoms of an element gives the sort that its note names. Unless the quantity names an element, that atom can be of another element from one member to the next, as the one that binds comes first. Outside metals each face has its own zero, its vacuum level, so a change of binding energy between faces includes that of their potentials, and spectra wouldn't show it as it stands. Members can differ in their site and coverage, and their own records have the known errors."], "members": [{"member": "SiMe2Cl2", "note": "2p3/2 of Si in C2H6ClSi, bonded to 2 C and Cl, and to 3 Cu of the surface; its sort is unchecked against measurements", "r²SCAN": 100.34, "RPBE": 100.37, "PBEsol": 100.39}, {"member": "SiMeCl3", "note": "2p3/2 of Si in CH3Cl2Si, bonded to C and 2 Cl, and to Cu of the surface; its sort is unchecked against measurements", "r²SCAN": 100.87, "RPBE": 100.86, "PBEsol": 100.88}, {"member": "SiCl4", "note": "2p3/2 of Si in Cl3Si, bonded to 3 Cl, and to Cu of the surface; its sort is unchecked against measurements", "r²SCAN": 101.47, "RPBE": 101.39, "PBEsol": 101.41}], "agreement": {"margin": 0.1, "all methods": {"on_each_member's_sign": {"agree": 3, "disagree": 0}, "on_each_pair's_order": {"agree": 3, "disagree": 0}}, "RPBE against r²SCAN": {"on_each_member's_sign": {"agree": 3, "disagree": 0}, "on_each_pair's_order": {"agree": 3, "disagree": 0}, "mean_difference": -0.02, "mean_absolute_difference_as_percent_of_the_mean_size": 0.0, "mean_absolute_difference_in_changes_between_members_as_percent_of_their_mean_size": 9.7}, "PBEsol against r²SCAN": {"on_each_member's_sign": {"agree": 3, "disagree": 0}, "on_each_pair's_order": {"agree": 3, "disagree": 0}, "mean_difference": 0.0, "mean_absolute_difference_as_percent_of_the_mean_size": 0.0, "mean_absolute_difference_in_changes_between_members_as_percent_of_their_mean_size": 9.7}}}, {"quantity": "shift of the named atom's line from the free molecule's, in eV", "methods_and_checks": ["Plane-wave PAW DFT in VASP 6.6.1, as the difference of total energies with and without a core hole, corrected on a surface for the hole's periodic images. Each functional takes the same structure, which r²SCAN+rVV10 in our DFT code relaxed, mostly from a learned potential's proposal. Each element's binding energies are tied to one measured line, so the functionals' agreement on their size shows little, and it's their changes between members that test them. The runs have a frozen core, and on our test molecules r²SCAN's 2p shifts of Al, Si, P and S were on average 6 to 7% larger than all-electron PySCF's, by up to 0.6 eV, and some metals' were off by as large a share or more. A small shift whose initial- and final-state parts nearly cancel can be off by a larger one. A member with unlike atoms of an element gives the sort that its note names. Unless the quantity names an element, that atom can be of another element from one member to the next, as the one that binds comes first. Outside metals each face has its own zero, its vacuum level, so a change of binding energy between faces includes that of their potentials, and spectra wouldn't show it as it stands. Members can differ in their site and coverage, and their own records have the known errors."], "members": [{"member": "SiMe2Cl2", "note": "2p3/2 of Si in C2H6ClSi, bonded to 2 C and Cl, and to 3 Cu of the surface; counted from free SiMe2Cl2's Si bonded to 2 C and 2 Cl; its sort is unchecked against measurements", "r²SCAN": -2.87, "RPBE": -2.92, "PBEsol": -2.66}, {"member": "SiMeCl3", "note": "2p3/2 of Si in CH3Cl2Si, bonded to C and 2 Cl, and to Cu of the surface; counted from free SiMeCl3's Si bonded to C and 3 Cl; its sort is unchecked against measurements", "r²SCAN": -3.43, "RPBE": -3.46, "PBEsol": -3.21}, {"member": "SiCl4", "note": "2p3/2 of Si in Cl3Si, bonded to 3 Cl, and to Cu of the surface; counted from free SiCl4's Si bonded to 4 Cl; its sort is unchecked against measurements", "r²SCAN": -3.88, "RPBE": -3.91, "PBEsol": -3.66}], "agreement": {"margin": 0.1, "all methods": {"on_each_member's_sign": {"agree": 3, "disagree": 0}, "on_each_pair's_order": {"agree": 3, "disagree": 0}}, "RPBE against r²SCAN": {"on_each_member's_sign": {"agree": 3, "disagree": 0}, "on_each_pair's_order": {"agree": 3, "disagree": 0}, "mean_difference": -0.0367, "mean_absolute_difference_as_percent_of_the_mean_size": 1.1, "mean_absolute_difference_in_changes_between_members_as_percent_of_their_mean_size": 2.0}, "PBEsol against r²SCAN": {"on_each_member's_sign": {"agree": 3, "disagree": 0}, "on_each_pair's_order": {"agree": 3, "disagree": 0}, "mean_difference": 0.217, "mean_absolute_difference_as_percent_of_the_mean_size": 6.4, "mean_absolute_difference_in_changes_between_members_as_percent_of_their_mean_size": 1.0}}}, {"quantity": "Cl 2p3/2 binding energy from the Fermi level, in eV", "methods_and_checks": ["Plane-wave PAW DFT in VASP 6.6.1, as the difference of total energies with and without a core hole, corrected on a surface for the hole's periodic images. Each functional takes the same structure, which r²SCAN+rVV10 in our DFT code relaxed, mostly from a learned potential's proposal. Each element's binding energies are tied to one measured line, so the functionals' agreement on their size shows little, and it's their changes between members that test them. The runs have a frozen core, and on our test molecules r²SCAN's 2p shifts of Al, Si, P and S were on average 6 to 7% larger than all-electron PySCF's, by up to 0.6 eV, and some metals' were off by as large a share or more. A small shift whose initial- and final-state parts nearly cancel can be off by a larger one. A member with unlike atoms of an element gives the sort that its note names. Unless the quantity names an element, that atom can be of another element from one member to the next, as the one that binds comes first. Outside metals each face has its own zero, its vacuum level, so a change of binding energy between faces includes that of their potentials, and spectra wouldn't show it as it stands. Members can differ in their site and coverage, and their own records have the known errors."], "members": [{"member": "SiMe2Cl2", "note": "2p3/2 of Cl, bonded to 3 Cu of the surface; its sort is unchecked against measurements", "r²SCAN": 198.36, "RPBE": 198.41, "PBEsol": 198.43}, {"member": "SiMeCl3", "note": "2p3/2 of Cl, bonded to 3 Cu of the surface; its sort is unchecked against measurements", "r²SCAN": 198.28, "RPBE": 198.35, "PBEsol": 198.36}, {"member": "SiCl4", "note": "2p3/2 of Cl, bonded to 3 Cu of the surface; its sort is unchecked against measurements", "r²SCAN": 198.32, "RPBE": 198.38, "PBEsol": 198.39}], "agreement": {"margin": 0.1, "all methods": {"on_each_member's_sign": {"agree": 3, "disagree": 0}, "on_each_pair's_order": {"agree": 0, "disagree": 0, "too_close_to_tell": 3}}, "RPBE against r²SCAN": {"on_each_member's_sign": {"agree": 3, "disagree": 0}, "on_each_pair's_order": {"agree": 0, "disagree": 0, "too_close_to_tell": 3}, "mean_difference": 0.06, "mean_absolute_difference_as_percent_of_the_mean_size": 0.0, "mean_absolute_difference_in_changes_between_members_as_percent_of_their_mean_size": null}, "PBEsol against r²SCAN": {"on_each_member's_sign": {"agree": 3, "disagree": 0}, "on_each_pair's_order": {"agree": 0, "disagree": 0, "too_close_to_tell": 3}, "mean_difference": 0.0733, "mean_absolute_difference_as_percent_of_the_mean_size": 0.0, "mean_absolute_difference_in_changes_between_members_as_percent_of_their_mean_size": null}}}, {"quantity": "C 1s binding energy from the Fermi level, in eV", "methods_and_checks": ["Plane-wave PAW DFT in VASP 6.6.1, as the difference of total energies with and without a core hole, corrected on a surface for the hole's periodic images. Each functional takes the same structure, which r²SCAN+rVV10 in our DFT code relaxed, mostly from a learned potential's proposal. Each element's binding energies are tied to one measured line, so the functionals' agreement on their size shows little, and it's their changes between members that test them. The runs have a frozen core, and on our test molecules r²SCAN's 2p shifts of Al, Si, P and S were on average 6 to 7% larger than all-electron PySCF's, by up to 0.6 eV, and some metals' were off by as large a share or more. A small shift whose initial- and final-state parts nearly cancel can be off by a larger one. A member with unlike atoms of an element gives the sort that its note names. Unless the quantity names an element, that atom can be of another element from one member to the next, as the one that binds comes first. Outside metals each face has its own zero, its vacuum level, so a change of binding energy between faces includes that of their potentials, and spectra wouldn't show it as it stands. Members can differ in their site and coverage, and their own records have the known errors."], "members": [{"member": "SiMe2Cl2", "note": "1s of C in C2H6ClSi, bonded to 3 H and Si; its sort is unchecked against measurements", "r²SCAN": 283.68, "RPBE": 283.73, "PBEsol": 283.69}, {"member": "SiMeCl3", "note": "1s of C in CH3Cl2Si, bonded to 3 H and Si; its sort is unchecked against measurements", "r²SCAN": 283.84, "RPBE": 283.9, "PBEsol": 283.85}], "agreement": {"margin": 0.1, "all methods": {"on_each_member's_sign": {"agree": 2, "disagree": 0}, "on_each_pair's_order": {"agree": 1, "disagree": 0}}, "RPBE against r²SCAN": {"on_each_member's_sign": {"agree": 2, "disagree": 0}, "on_each_pair's_order": {"agree": 1, "disagree": 0}, "mean_difference": 0.055, "mean_absolute_difference_as_percent_of_the_mean_size": 0.0, "mean_absolute_difference_in_changes_between_members_as_percent_of_their_mean_size": 6.2}, "PBEsol against r²SCAN": {"on_each_member's_sign": {"agree": 2, "disagree": 0}, "on_each_pair's_order": {"agree": 1, "disagree": 0}, "mean_difference": 0.01, "mean_absolute_difference_as_percent_of_the_mean_size": 0.0, "mean_absolute_difference_in_changes_between_members_as_percent_of_their_mean_size": 0.0}}}, {"quantity": "shift from the substrate's own line, of a surface atom that the species has changed, in eV", "methods_and_checks": ["Plane-wave PAW DFT in VASP 6.6.1, as the difference of total energies with and without a core hole, corrected on a surface for the hole's periodic images. Each functional takes the same structure, which r²SCAN+rVV10 in our DFT code relaxed, mostly from a learned potential's proposal. Each element's binding energies are tied to one measured line, so the functionals' agreement on their size shows little, and it's their changes between members that test them. The runs have a frozen core, and on our test molecules r²SCAN's 2p shifts of Al, Si, P and S were on average 6 to 7% larger than all-electron PySCF's, by up to 0.6 eV, and some metals' were off by as large a share or more. A small shift whose initial- and final-state parts nearly cancel can be off by a larger one. A member with unlike atoms of an element gives the sort that its note names. Unless the quantity names an element, that atom can be of another element from one member to the next, as the one that binds comes first. Outside metals each face has its own zero, its vacuum level, so a change of binding energy between faces includes that of their potentials, and spectra wouldn't show it as it stands. Members can differ in their site and coverage, and their own records have the known errors."], "members": [{"member": "SiMe2Cl2", "note": "2p3/2 of surface Cu bonded to 9 Cu, and to Cl of the species; its sort is unchecked against measurements", "r²SCAN": -0.2, "RPBE": -0.21, "PBEsol": -0.21}, {"member": "SiMeCl3", "note": "2p3/2 of surface Cu bonded to 9 Cu, and to Si of the species; its sort is unchecked against measurements", "r²SCAN": 0.44, "RPBE": 0.43, "PBEsol": 0.42}, {"member": "SiCl4", "note": "2p3/2 of surface Cu bonded to 9 Cu, and to Si of the species; its sort is unchecked against measurements", "r²SCAN": 0.47, "RPBE": 0.46, "PBEsol": 0.46}], "agreement": {"margin": 0.1, "all methods": {"on_each_member's_sign": {"agree": 3, "disagree": 0}, "on_each_pair's_order": {"agree": 2, "disagree": 0, "too_close_to_tell": 1}}, "RPBE against r²SCAN": {"on_each_member's_sign": {"agree": 3, "disagree": 0}, "on_each_pair's_order": {"agree": 2, "disagree": 0, "too_close_to_tell": 1}, "mean_difference": -0.01, "mean_absolute_difference_as_percent_of_the_mean_size": 2.7, "mean_absolute_difference_in_changes_between_members_as_percent_of_their_mean_size": 0.0}, "PBEsol against r²SCAN": {"on_each_member's_sign": {"agree": 3, "disagree": 0}, "on_each_pair's_order": {"agree": 2, "disagree": 0, "too_close_to_tell": 1}, "mean_difference": -0.0133, "mean_absolute_difference_as_percent_of_the_mean_size": 3.6, "mean_absolute_difference_in_changes_between_members_as_percent_of_their_mean_size": 1.5}}}]}